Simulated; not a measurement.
{"formula": "Y3CuGeS7", "space_group": "P6_3", "property": "orbital make-up of the electronic states", "method": {"name": "r²SCAN, with Löwdin's projections of the states", "program": "our DFT code", "known_error": "In our tests on 61 crystals, our DFT code and VASP agreed within 0.05 eV on a centre and 1 point on a share nine times in ten, but another choice of orbitals often changes a share by 10 to 60% of itself, and typically moves a centre by 0.1 eV, or by 0.3 for an early metal's d and 0.7 for a metal's p."}, "notes": ["Our DFT code projects the states on free atoms' orbitals, made orthogonal by Löwdin's method, and our own script averages over energy, so counts and shares are approximate.", "A shell's centre is the mean energy of the middle 80% of its filled states, over all its element's atoms, and its marks are the means around their 10% and 90% points. Its count includes its share of the bonds, so a formally empty shell has one too.", "Energies are from the valence-band top, and states are counted down to −12 eV, or −17 for Y 4d, Ge 4s, Ge 4p and S 3p. A shell may have gaps between its marks, so its centre is a mean and needn't be a level. Weight in a distant band can pull a mark far out, and the centre too.", "The shares of the highest filled and the lowest empty state are means over any states that are degenerate with them. Those within 0.3 eV can differ, since a flatter band nearby can outweigh that state.", "The rest of the states lies in shells that aren't named, such as most elements' outer s, or in no orbital, as between the atoms. Most metals' empty p shells aren't projected on, so their neighbours' counts and shares take in part of that weight.", "The d shell of Y is wide enough to take in part of the neighbours' states, so its weight in the filled states can be too high.", "The remaining notes are on the crystal's structure and ground state.", "r²SCAN puts Cu's and Ag's filled d levels too high, so such a compound's gap is typically 0.6 to 1.1 eV too narrow, and can close."], "structure": {"cell": {"a": 9.844, "c": 5.855}, "sites": [["Y", "6c", 0.1359, 0.3582, 0], ["Cu", "2a", 0, 0, 0.0673], ["Ge", "2b", "1/3", "2/3", 0.4185], ["S", "2b", "1/3", "2/3", 0.7929], ["S", "6c", 0.0987, 0.577, 0.2593], ["S", "6c", 0.1013, 0.2581, 0.5462]], "relaxed_in": "r²SCAN", "starting_structure": "a calculated one from the Materials Project"}, "values": {"filled_shells": {"Y 4d": {"electrons_per_atom": 1.7, "centre_eV": null, "lower_mark_eV": null, "upper_mark_eV": -0.9}, "Cu 3d": {"electrons_per_atom": 9.7, "centre_eV": -1.77, "lower_mark_eV": -3.5, "upper_mark_eV": -0.4}, "Ge 4s": {"electrons_per_atom": 1.2, "centre_eV": -10.38, "lower_mark_eV": -14.5, "upper_mark_eV": -6.4}, "Ge 4p": {"electrons_per_atom": 2.2, "centre_eV": null, "lower_mark_eV": null, "upper_mark_eV": -2.7}, "S 3p": {"electrons_per_atom": 4.7, "centre_eV": -2.75, "lower_mark_eV": -4.9, "upper_mark_eV": -0.9}}, "shares_within_0.3_eV_of_the_valence_band_top_percent": {"S 3p": 58, "Cu 3d": 32, "Y 4d": 7, "the rest": 3}, "shares_within_0.3_eV_of_the_conduction_band_bottom_percent": {"Y 4d": 40, "S 3p": 26, "Ge 4s": 18, "Ge 4p": 2, "Cu 3d": 1, "the rest": 13}, "shares_of_the_highest_filled_state_percent": {"S 3p": 65, "Cu 3d": 28, "Y 4d": 4, "the rest": 2}, "shares_of_the_lowest_empty_state_percent": {"S 3p": 33, "Ge 4s": 27, "Y 4d": 21, "Ge 4p": 2, "the rest": 17}}, "ground_state": {"method": "r²SCAN", "program": "our DFT code", "energy_above_hull_meV_per_atom": 0, "magnetic_order": "none"}, "notes_on_the_results": {"notes": ["Part of Y 4d lies far down, among the s bands, which pull its lower mark down to −12.1 eV, and can pull its centre too, which comes out at −3.74 eV, so neither is given as a value.", "Part of Ge 4p lies far down, among the s bands, which pull its lower mark down to −12.9 eV, and can pull its centre too, which comes out at −6.90 eV, so neither is given as a value."]}, "run_times": {"this_property": ["Our DFT code, r²SCAN single point with density of states (24 atoms, 45 k-points, 490-point k-mesh for the density of states): 62 s on 16 vCPUs (AMD EPYC)."]}}